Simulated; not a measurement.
{"material": "amorphous SiO₂/largely crystalline HfO₂ with an oxide layer of In, at 3.6×10¹⁴ cations/cm²", "family": "thinner and thicker dipole layers between amorphous silica and largely crystalline hafnia", "design": {"dopant": "In", "codopant": null, "share": 50, "cations": 4}, "added_cations_1e14_per_cm2": {"In": 3.63}, "method": "Learned potentials made this structure. NEP89 quenched the two films, and PET-MAD relaxed them, and then, with every mass set to 25 u, melted the middle of the stack at 5000 K, held it at 3200 K for 4.5 ps, cooled it to 1400 K in 9 ps and then to 100 K, and relaxed it. r²SCAN at 500 eV (PAW, Γ point, dipole correction) then relaxed it for up to 12 steps, towards 0.12 eV/Å. Atoms tagged 0 stayed where the potentials put them, and those tagged 2 moved as one body. The undoped stacks' and crystalline oxides' values were calculated beforehand in the DFT code, with the same PAW files. A threshold shift is the vacuum step of a blank, which is the same stack with a layer of HfO₂, less this stack's. The blank's layer has as many cations as this one. What HSE06 adds to the blank is taken from a blank with eight. No cell was tested for whether bonds still join the silica to the hafnia.", "check_against_measurements": "At this dose the method failed its check. With La, Al and Y, mean shifts from the blank were 0.165 V off, where predicting no shift gives 0.166, though the three came out in the measured order. From the stack with no layer, which wasn't the check's zero, they were 0.05 V off. The measured values were interpolated or scaled from other doses, and the other elements and quantities are unchecked at this one. No measured shift was compared for In.", "limits": "There is no silicon channel, gate metal or fixed charge, and the layer was put at the interface by hand. The potentials have no explicit long-range electrostatics. PET-MAD's energies favour large dipoles more than r²SCAN's do, so it probably exaggerates differences between layers. The slab's free faces can set its gap. The melt's height is fixed by an assumed volume for each oxide, which the added thickness mostly repeats.", "note": "This is one small glass. Its step scatters from glass to glass by 0.6 to 1.2 V, depending on the layer, so only the mean of many is a prediction. A state's shares are as the DFT code divides it among the atoms, and another division would give other shares.", "zero_of_the_shifts": "The blank only adds HfO₂ to HfO₂, which should shift nothing, yet its vacuum step lies 0.21 ± 0.05 V from that of the stack with no layer, for an unknown cause. So the zero of these shifts is unsure by about that much, and those from the blank were mostly more negative than the measured ones. This layer's mean shift is negative from the blank and positive from the stack with no layer, so the calculation doesn't show which way it moves a threshold.", "threshold_shift_of_all_cells_V": {"mean": -0.152, "standard_error": 0.062, "cells": 127, "mean_from_the_stack_with_no_layer": 0.06}, "r2SCAN": {"vacuum_step_hafnia_less_silica_eV": -1.244, "slab_gap_eV": 3.155, "highest_filled_state_shares": {"O": 0.95, "Si": 0.0, "Hf": 0.03, "In": 0.02}, "lowest_empty_state_shares": {"O": 0.54, "Si": 0.04, "Hf": 0.06, "In": 0.36}, "threshold_shift_V": -0.327, "largest_force_left_eV_per_angstrom": 0.313, "dopants": {"In": {"effective_coordination_number": 4.49, "oxygen_bond_angstrom": 2.15, "share_of_its_oxygens_on_Si": 0.5, "share_of_its_oxygens_on_Hf": 0.62}}, "Si_O_Si_bridges": 46, "oxygens_on_one_Si": 5, "O_O_bonds": 0}, "structure_from_the_learned_potentials": {"cell_angstrom": [10.5, 10.5, 28.0], "elements": "O O O O O Si Si O O O O O O O Si O O Si O O O Si Si Si Si O O Si O O O Si O Si O O O O O O O Si O O O Si O Si O O Si Si O O Si O Si O O Si Si O O O Si O Si O O Si O Si Hf Hf Hf Hf Hf O O O O Hf O O Hf O Hf Hf Hf O O O O Hf O Hf O O O O O O O O O O O O O O O Hf Hf O Hf O Hf O O O Hf O Hf O O O O Hf O Hf O Hf Hf Hf O O O O O O O O O Hf O O In O In In In O O O", "tags": "1110111100111110000111101000101100000110110110000100000100101100011000012121212121222121221112221112222122112112122122121111221111112122122122111111111111", "positions_angstrom": [[2.929, 8.339, 13.3], [2.377, 8.696, 10.877], [1.913, 5.044, 10.298], [6.349, 4.383, 5.907], [7.058, 8.977, 9.464], [3.714, 6.871, 13.069], [1.305, 5.402, 11.78], [4.754, 7.154, 11.826], [3.03, 7.819, 6.259], [0.044, 4.913, 8.637], [10.39, 0.213, 10.193], [7.874, 3.293, 12.511], [8.483, 9.92, 11.788], [6.36, 5.14, 11.654], [2.21, 9.436, 12.323], [4.617, 9.996, 6.428], [5.6, 1.878, 5.913], [1.66, 4.864, 8.694], [2.139, 3.711, 7.661], [0.277, 6.595, 12.198], [7.382, 7.556, 11.628], [6.414, 3.523, 11.851], [2.496, 9.318, 9.405], [7.954, 4.515, 6.171], [6.124, 6.609, 11.142], [3.749, 8.804, 8.608], [10.024, 2.492, 7.593], [2.183, 3.877, 6.04], [6.409, 2.85, 10.321], [4.959, 3.397, 7.986], [0.562, 9.589, 12.584], [0.035, 2.798, 11.278], [3.728, 3.622, 5.611], [8.817, 10.15, 6.307], [9.662, 0.844, 5.576], [1.021, 2.878, 5.445], [1.15, 9.013, 8.606], [5.195, 3.166, 12.852], [6.204, 6.58, 9.506], [2.187, 6.271, 8.098], [0.415, 4.063, 12.239], [2.747, 1.396, 10.656], [5.723, 0.973, 8.386], [9.47, 8.369, 9.98], [2.602, 0.413, 9.404], [6.803, 7.678, 8.458], [1.872, 5.429, 5.632], [10.202, 9.527, 9.09], [5.679, 7.827, 7.289], [2.78, 0.468, 12.032], [5.149, 3.364, 6.359], [10.038, 2.383, 5.965], [9.385, 9.998, 7.808], [8.171, 4.303, 7.787], [5.798, 0.552, 6.804], [4.038, 2.245, 10.233], [9.48, 3.697, 8.535], [8.848, 3.365, 5.425], [10.126, 1.569, 12.324], [4.233, 8.568, 7.094], [8.064, 8.716, 10.74], [9.475, 3.109, 10.075], [7.244, 10.468, 6.424], [8.555, 5.945, 5.655], [9.135, 7.288, 6.374], [1.482, 2.387, 10.675], [5.309, 2.352, 9.222], [8.223, 7.359, 7.733], [0.26, 7.228, 6.552], [1.817, 6.752, 6.587], [8.934, 8.699, 5.572], [9.994, 0.032, 11.767], [0.937, 1.335, 22.139], [5.142, 4.825, 18.492], [3.532, 3.086, 21.054], [10.393, 8.347, 18.49], [8.78, 6.585, 21.031], [3.82, 3.084, 18.91], [2.415, 4.834, 20.758], [6.582, 1.16, 16.859], [7.66, 4.836, 20.746], [2.537, 3.166, 17.236], [4.902, 3.09, 22.527], [7.345, 10.08, 22.564], [6.197, 1.334, 22.15], [1.06, 9.942, 18.087], [3.533, 6.587, 21.051], [7.869, 2.881, 16.941], [8.778, 10.085, 21.03], [2.089, 3.083, 22.575], [6.369, 6.313, 18.115], [1.122, 6.762, 18.437], [3.801, 1.352, 16.942], [6.197, 4.835, 22.147], [10.147, 3.085, 22.506], [0.941, 4.833, 22.141], [9.085, 10.061, 18.966], [6.328, 10.058, 18.821], [8.68, 6.325, 14.87], [4.942, 1.342, 20.568], [4.942, 8.336, 20.567], [7.346, 6.586, 22.562], [2.088, 6.586, 22.568], [3.846, 10.092, 18.882], [7.661, 8.335, 20.743], [10.189, 1.339, 20.549], [6.57, 8.428, 16.862], [9.048, 2.992, 18.817], [10.19, 8.339, 20.551], [8.784, 4.826, 17.099], [2.695, 3.192, 15.119], [6.198, 8.333, 22.146], [7.971, 6.736, 16.948], [7.345, 3.086, 22.564], [0.941, 8.336, 22.138], [6.334, 3.196, 18.32], [3.53, 10.088, 21.05], [4.901, 10.088, 22.522], [6.687, 3.892, 15.518], [2.086, 10.086, 22.571], [2.518, 10.302, 16.68], [9.042, 6.662, 18.832], [5.179, 1.306, 18.415], [9.146, 8.426, 16.888], [10.148, 6.586, 22.505], [4.901, 6.587, 22.527], [1.057, 3.125, 18.774], [5.025, 8.396, 18.357], [3.53, 8.428, 16.906], [2.526, 6.525, 16.971], [3.85, 6.615, 18.856], [10.372, 4.8, 18.401], [8.778, 3.086, 21.031], [10.437, 1.37, 18.427], [2.414, 1.338, 20.756], [10.189, 4.834, 20.553], [3.928, 4.844, 16.857], [2.416, 8.339, 20.757], [4.94, 4.84, 20.568], [1.817, 0.112, 14.882], [10.145, 10.091, 22.504], [7.661, 1.335, 20.752], [1.306, 4.805, 16.933], [7.724, 10.053, 17.39], [1.332, 7.336, 15.619], [2.632, 5.7, 12.656], [0.021, 6.996, 14.172], [4.376, 6.225, 14.394], [0.9, 2.012, 14.746], [8.335, 4.305, 14.194], [4.595, 4.106, 14.597], [1.243, 1.614, 16.86], [9.623, 3.013, 15.178], [9.061, 1.144, 16.971]]}, "structure_after_r2SCAN": {"cell_angstrom": [10.5, 10.5, 28.0], "elements": "O O O O O Si Si O O O O O O O Si O O Si O O O Si Si Si Si O O Si O O O Si O Si O O O O O O O Si O O O Si O Si O O Si Si O O Si O Si O O Si Si O O O Si O Si O O Si O Si Hf Hf Hf Hf Hf O O O O Hf O O Hf O Hf Hf Hf O O O O Hf O Hf O O O O O O O O O O O O O O O Hf Hf O Hf O Hf O O O Hf O Hf O O O O Hf O Hf O Hf Hf Hf O O O O O O O O O Hf O O In O In In In O O O", "tags": "1110111100111110000111101000101100000110110110000100000100101100011000012121212121222121221112221112222122112112122122121111221111112122122122111111111111", "positions_angstrom": [[3.0, 8.21, 13.138], [2.482, 8.998, 10.94], [2.007, 5.038, 10.259], [6.349, 4.383, 5.907], [7.028, 8.971, 9.476], [3.748, 6.782, 12.92], [1.358, 5.442, 11.692], [4.85, 6.907, 11.735], [3.03, 7.819, 6.259], [0.044, 4.913, 8.637], [10.41, 0.208, 10.18], [8.233, 3.112, 12.22], [8.497, 9.939, 11.78], [6.71, 5.064, 11.642], [2.338, 9.645, 12.505], [4.617, 9.996, 6.428], [5.6, 1.878, 5.913], [1.66, 4.864, 8.694], [2.139, 3.711, 7.661], [0.452, 6.712, 12.03], [7.418, 7.547, 11.622], [6.764, 3.414, 11.629], [2.508, 9.411, 9.397], [7.954, 4.515, 6.171], [6.274, 6.497, 11.107], [3.749, 8.804, 8.608], [10.024, 2.492, 7.593], [2.183, 3.877, 6.04], [6.564, 2.846, 10.105], [4.959, 3.397, 7.986], [0.556, 9.529, 12.595], [-0.025, 2.805, 11.19], [3.728, 3.622, 5.611], [8.817, 10.15, 6.307], [9.662, 0.844, 5.576], [1.021, 2.878, 5.445], [1.15, 9.013, 8.606], [5.56, 2.937, 12.568], [6.305, 6.513, 9.48], [2.187, 6.271, 8.098], [0.366, 4.13, 12.102], [2.694, 1.533, 10.49], [5.723, 0.973, 8.386], [9.458, 8.382, 9.981], [2.603, 0.513, 9.257], [6.803, 7.678, 8.458], [1.872, 5.429, 5.632], [10.202, 9.527, 9.09], [5.679, 7.827, 7.289], [2.622, 0.753, 11.935], [5.149, 3.364, 6.359], [10.038, 2.383, 5.965], [9.385, 9.998, 7.808], [8.171, 4.303, 7.787], [5.798, 0.552, 6.804], [4.064, 2.317, 10.196], [9.48, 3.697, 8.535], [8.848, 3.365, 5.425], [10.312, 1.526, 12.268], [4.233, 8.568, 7.094], [8.057, 8.728, 10.738], [9.411, 3.051, 10.005], [7.244, 10.468, 6.424], [8.555, 5.945, 5.655], [9.135, 7.288, 6.374], [1.407, 2.509, 10.467], [5.33, 2.356, 9.182], [8.223, 7.359, 7.733], [0.26, 7.228, 6.552], [1.817, 6.752, 6.587], [8.934, 8.699, 5.572], [10.031, -0.007, 11.741], [1.547, 1.126, 21.285], [5.827, 4.559, 17.697], [4.142, 2.877, 20.2], [11.071, 8.085, 17.518], [9.39, 6.376, 20.177], [4.426, 2.849, 18.098], [3.025, 4.625, 19.905], [7.192, 1.017, 16.03], [8.27, 4.627, 19.892], [3.084, 2.918, 16.473], [5.512, 2.881, 21.674], [7.954, 9.871, 21.71], [6.806, 1.125, 21.296], [1.704, 9.767, 17.446], [4.142, 6.378, 20.198], [8.528, 2.692, 16.158], [9.388, 9.876, 20.176], [2.699, 2.874, 21.721], [6.891, 6.213, 17.461], [1.72, 6.438, 17.845], [4.386, 1.133, 16.122], [6.807, 4.626, 21.294], [10.757, 2.876, 21.652], [1.551, 4.624, 21.287], [9.682, 9.813, 18.088], [6.913, 9.873, 17.977], [9.111, 6.33, 14.245], [5.552, 1.133, 19.715], [5.552, 8.127, 19.713], [7.956, 6.377, 21.708], [2.697, 6.377, 21.714], [4.418, 9.909, 18.012], [8.271, 8.126, 19.889], [10.799, 1.13, 19.695], [7.123, 8.238, 16.046], [9.634, 2.736, 17.969], [10.8, 8.13, 19.697], [9.366, 4.699, 16.401], [3.143, 2.981, 14.391], [6.808, 8.124, 21.292], [8.469, 6.558, 16.229], [7.955, 2.878, 21.71], [1.551, 8.127, 21.285], [6.968, 2.947, 17.619], [4.14, 9.88, 20.197], [5.511, 9.88, 21.669], [7.237, 4.007, 14.995], [2.696, 9.877, 21.718], [3.151, 10.029, 16.052], [9.622, 6.588, 17.975], [5.792, 1.12, 17.58], [9.686, 8.297, 15.931], [10.758, 6.378, 21.651], [5.511, 6.378, 21.673], [1.622, 2.911, 17.919], [5.676, 8.171, 17.54], [4.176, 8.231, 16.131], [3.179, 6.324, 16.294], [4.405, 6.386, 18.004], [11.022, 4.647, 17.585], [9.388, 2.877, 20.177], [11.002, 1.105, 17.601], [3.024, 1.129, 19.902], [10.799, 4.625, 19.699], [4.532, 4.509, 16.161], [3.026, 8.13, 19.904], [5.55, 4.631, 19.714], [2.386, -0.171, 14.11], [10.755, 9.882, 21.651], [8.27, 1.126, 19.899], [1.938, 4.665, 16.114], [8.31, 9.872, 16.54], [1.617, 7.544, 15.548], [2.68, 5.585, 12.611], [0.32, 7.546, 13.929], [4.372, 6.173, 14.292], [1.391, 1.883, 14.033], [8.973, 4.364, 13.658], [5.075, 4.038, 14.162], [1.835, 1.31, 16.053], [10.113, 2.926, 14.676], [9.679, 0.879, 16.099]]}, "run_times": ["melt and quench of 2 cells with the learned potential PET-MAD, 64 runs (154 atoms): 1,990 to 5,156 s each on 4 vCPUs (AMD EPYC, Intel Xeon).", "r²SCAN relaxation, 127 runs (154 atoms): 94 to 569 s each on 16 vCPUs (AMD EPYC, Intel Xeon).", "HSE06 single point, 4 runs (154 atoms): 332 to 412 s each on 16 vCPUs (AMD EPYC)."]}